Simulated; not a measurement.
{"formula": "Ti4V2Sn3C3", "space_group": "C2/c", "property": "magnetic ground state among collinear orders", "method": {"name": "r²SCAN", "program": "dft", "known_error": "On metals of V to Ni other than oxides and halides in our tests, it told rightly whether a magnet has a net moment or is an antiferromagnet in 82 of 96, made strong magnets' net moments 14% too large on average, and gave moments to 13 of 22 that have no magnetic order. Its competing phases and elements may have used any of our builds. Put on one zero, their energies agreed within 0.13 meV per atom in nine of ten, but about one magnetic run in fifty ended in another state."}, "notes": ["The moments are spins alone, and a site's is that within a sphere whose radius is about 0.4 of its atom's shortest bond.", "A label such as C2 counts that element's sites, in the structure's order.", "The values with spin–orbit coupling rest on a further run, with no atom moved and the spins started along c. All the others leave it out.", "r²SCAN puts grey tin, the reference for Sn, about 0.1 eV per atom too far below white tin, the metal (against the real difference in Mehl et al., arXiv:2010.07168). So a metal's formation energy can be about 0.1 eV too high for each Sn atom, as our fit to measured intermetallics also finds, with a wide scatter. That changes its energy above the hull only where elemental Sn is a competing phase.", "Plain r²SCAN's moments in the antiferromagnetic metals that we tested were about right where the measured ones are large, but 1 to 2 μB too high where those are about 2 μB or less. Plain r²SCAN also gives moments, small or large, to many metals that have no magnetic order."], "caution": "Some of these results are doubtful; see the notes after them.", "values": {"magnetic_order": "antiferromagnetic", "kind_of_order_is_decided_in_this_method": false, "net_moment_μB_per_formula_unit": 0.0, "site_moments_μB": {"V": [0.64, -0.64], "C2": [0.03, -0.03]}, "with_spin_orbit": {"sizes_of_spin_moments_μB": {"V": 0.66}}, "without_it_on_the_same_k_points": {"sizes_of_spin_moments_μB": {"V": 0.66}}, "list_of_orders": [{"order": "parallel spins", "energy_meV_per_magnetic_atom": 0}, {"order": "the ground state's order (spins opposed in none of the V–V pairs at 2.77 Å, all at 4.14 Å and none at 4.68 Å)", "energy_meV_per_magnetic_atom": 0.4}, {"order": "spins opposed in none of the V–V pairs at 2.77 Å, none at 4.14 Å and all at 4.68 Å (0.4 μB on V)", "energy_meV_per_magnetic_atom": 6.9}, {"order": "spins opposed in all of the V–V pairs at 2.77 Å, all at 4.14 Å and none at 4.68 Å (0.5 μB on V)", "energy_meV_per_magnetic_atom": 8.3}]}, "structure": {"cell": {"a": 9.394, "b": 5.43, "c": 13.888, "beta": 103.03}, "sites": [["Ti", "8f", 0.1107, 0.0823, 0.0821], ["Ti", "8f", 0.2222, 0.0838, 0.4179], ["V", "8f", 0.0593, 0.4152, 0.9227], ["Sn", "4e", 0, 0.9075, 0.25], ["Sn", "8f", 0.1622, 0.4211, 0.2496], ["C", "4c", 0.25, 0.25, 0], ["C", "8f", 0.0821, 0.2537, 0.4999]], "relaxed_in": "r²SCAN", "starting_structure": "a calculated one from the Open Quantum Materials Database"}, "ground_state": {"method": "r²SCAN", "program": "dft", "energy_above_hull_meV_per_atom": 28}, "notes_on_the_results": {"notes": ["By their coarse meshes of k-points, the list's energies can be several meV off.", "The magnetic order is undecided, since the lowest states are too close to rank with confidence. One of them has a net moment of 1.4 μB per formula unit, and the values are for another. Spins are parallel out to 2.79 Å, and opposed in all of the V–V pairs at 4.15 Å and in none at 4.67 Å. The spins form (100) layers 1.1 to 3.5 Å apart, two up and two down.", "This is the lowest state found from 14 collinear starts. The list's distances and energies, per V, are from rougher runs with fewer k-points, on the structure relaxed from parallel spins. With the two compared states relaxed and with the full k-points, this state lies 1.4 meV per V below parallel spins. The list leaves out further states, from +9.4 up."]}}